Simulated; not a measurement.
{"material": "amorphous SiO₂/largely crystalline HfO₂ with an oxide layer of 50% Gd and 50% La", "family": "dipole layers between amorphous silica and largely crystalline hafnia", "design": {"dopant": "La", "codopant": "Gd", "share": 50}, "added_cations_1e14_per_cm2": {"Gd": 3.63, "La": 3.63}, "method": "Learned potentials made this structure. NEP89 quenched the two films, and PET-MAD relaxed them, and then, with every mass set to 25 u, melted the middle of the stack at 5000 K, held it at 3200 K for 4.5 ps, cooled it to 1400 K in 9 ps and then to 100 K, and relaxed it. r²SCAN in VASP at 420 eV (PAW, Γ point, dipole correction) then relaxed it for up to 12 steps, towards 0.12 eV/Å. Atoms tagged 0 stayed where the potentials put them, and those tagged 2 moved as one body. A threshold shift is the vacuum step of a blank, which is the same stack with a layer of HfO₂, less this stack's. The learned potential is poor for open 4f shells, so it melted Y in place of Gd, and only the DFT relaxation tells the two apart. There Gd is trivalent, with its 4f electrons held in the core, so their levels are left out of the gap. Our DFT code has no PAW file of Eu, Gd or Yb with 4f in the core, so VASP calculated these cells. The undoped ones are our DFT code's.", "check_against_measurements": "This method missed its check: for six elements, differences between mean shifts were 0.32 V off, where 0.25 was allowed and predicting no change gives 0.44. That supports a large change's direction, and not its size. The other quantities are unchecked. Measured with Gd alone, in other stacks: about −0.35 V from a cap of unknown dose, though +0.11 V without the gate's silicon overlayer (Caraveo-Frescas et al., Applied Physics Letters, 2012).", "limits": "There is no silicon channel, gate metal or fixed charge, and the layer was put at the interface by hand. The potentials have no explicit long-range electrostatics. PET-MAD's energies favour large dipoles more than r²SCAN's do, so it probably exaggerates differences between layers. The slab's free faces can set its gap. The melt's height is fixed by an assumed volume for each oxide, which the added thickness mostly repeats.", "note": "This is one small glass. Its step scatters from glass to glass by 0.6 to 1.2 V, depending on the layer, so only the mean of many is a prediction. A state's shares are of its weight inside VASP's PAW spheres, and another division would give other shares.", "zero_of_the_shifts": "The blank only adds HfO₂ to HfO₂, which should shift nothing, yet its vacuum step lies 0.26 ± 0.05 V from that of the stack with no layer, for an unknown cause. So the zero of these shifts is unsure by about that much, and those from the blank were mostly more negative than the measured ones.", "threshold_shift_of_all_cells_V": {"mean": -0.617, "standard_error": 0.077, "cells": 128, "mean_from_the_stack_with_no_layer": -0.352}, "r2SCAN": {"vacuum_step_hafnia_less_silica_eV": -1.485, "slab_gap_eV": 4.025, "highest_filled_state_shares": {"O": 0.96, "Si": 0.01, "Hf": 0.01, "Gd": 0.01, "La": 0.02}, "lowest_empty_state_shares": {"O": 0.15, "Si": 0.0, "Hf": 0.85, "Gd": 0.0, "La": 0.0}, "threshold_shift_V": -0.305, "largest_force_left_eV_per_angstrom": 0.195, "dopants": {"Gd": {"effective_coordination_number": 5.6, "oxygen_bond_angstrom": 2.328, "share_of_its_oxygens_on_Si": 0.62, "share_of_its_oxygens_on_Hf": 0.57}, "La": {"effective_coordination_number": 6.01, "oxygen_bond_angstrom": 2.476, "share_of_its_oxygens_on_Si": 0.35, "share_of_its_oxygens_on_Hf": 0.65}}, "Si_O_Si_bridges": 41, "oxygens_on_one_Si": 14, "O_O_bonds": 0}, "structure_from_the_learned_potentials": {"cell_angstrom": [10.5, 10.5, 30.0], "elements": "O O Si O Si O Si O O O O Si O Si O O Si O O O O O O Si O O O O Si O O O Si Si Si O O Si O O Si O Si O O Si Si O O Si O Si Si O Si Si O O O O O O O O O O O Si O O Si Si Hf O O Hf O Hf Hf O O O O O O Hf O Hf O O O O O Hf Hf O Hf Hf O O Hf Hf O O Hf Hf Hf O O Hf O Hf O O O O O O Hf Hf O O O Hf O Hf O O O O O O O O O O O O Hf O O O Hf Hf O Gd O O O O O Gd Gd Gd La O O O La O O O La La", "tags": "11100011000100101010111111001111011110100100110001010000101110011011010122222211221222221121222212211121121121211122221212121121112111112112112111111111111111111111", "positions_angstrom": [[7.983, 3.417, 10.577], [3.411, 5.408, 10.209], [0.391, 6.246, 11.163], [10.055, 2.446, 9.262], [4.059, 4.326, 6.312], [10.076, 6.903, 8.104], [3.219, 6.466, 11.429], [9.807, 1.417, 18.845], [9.13, 8.247, 6.225], [6.52, 6.773, 8.067], [8.006, 0.011, 6.157], [4.456, 9.145, 10.922], [5.602, 4.932, 6.246], [1.937, 6.441, 6.004], [0.99, 7.254, 10.046], [5.473, 0.71, 6.894], [5.982, 5.616, 12.242], [7.048, 4.171, 8.299], [7.161, 6.657, 12.621], [9.766, 10.467, 8.01], [8.992, 0.524, 10.593], [5.557, 8.273, 10.127], [4.092, 0.1, 10.236], [2.874, 1.179, 9.756], [5.194, 3.345, 9.719], [9.718, 7.013, 12.034], [3.003, 5.303, 5.466], [2.064, 6.485, 7.629], [9.49, 0.962, 12.126], [6.036, 4.24, 13.066], [2.828, 2.835, 10.036], [4.826, 9.558, 12.423], [3.913, 1.186, 6.738], [8.157, 7.671, 11.78], [6.665, 4.021, 9.848], [8.393, 8.714, 15.346], [1.734, 6.129, 12.122], [9.46, 9.825, 6.52], [6.295, 5.372, 10.665], [7.665, 1.368, 8.352], [1.809, 9.397, 6.261], [8.021, 7.645, 10.141], [6.841, 5.403, 7.243], [6.835, 9.361, 8.27], [8.028, 9.073, 12.474], [9.634, 3.346, 10.578], [6.793, 7.977, 9.126], [0.389, 10.054, 5.736], [3.007, 0.001, 6.029], [7.644, 9.842, 16.235], [3.948, 2.685, 6.02], [3.728, 4.03, 9.387], [1.074, 7.456, 8.464], [0.328, 6.162, 5.699], [9.141, 1.09, 9.026], [9.542, 6.713, 6.577], [6.138, 5.824, 15.764], [3.537, 4.511, 7.793], [3.99, 3.796, 14.782], [5.096, 1.757, 13.461], [10.313, 4.834, 10.614], [3.166, 1.264, 8.184], [1.465, 8.93, 7.824], [10.077, 2.51, 11.883], [3.234, 8.043, 11.014], [2.218, 7.992, 5.499], [0.098, 0.102, 12.973], [5.356, 3.187, 14.128], [8.254, 5.712, 6.464], [1.675, 0.631, 10.629], [6.946, 0.243, 7.4], [6.325, 4.373, 16.502], [9.82, 8.873, 24.097], [2.817, 2.376, 22.528], [8.066, 4.78, 24.523], [8.069, 0.965, 23.008], [9.815, 2.378, 22.525], [4.568, 0.965, 23.012], [4.316, 5.058, 19.233], [2.777, 1.345, 18.634], [2.817, 7.623, 22.512], [1.069, 10.017, 24.529], [8.183, 1.064, 20.856], [8.072, 10.022, 24.529], [9.819, 5.096, 22.709], [6.319, 8.874, 24.101], [6.317, 10.35, 22.719], [1.07, 6.211, 22.991], [2.251, 4.408, 16.56], [6.552, 1.053, 18.748], [4.565, 10.021, 24.534], [7.825, 8.939, 20.258], [9.824, 7.624, 22.509], [2.819, 3.629, 24.11], [6.318, 3.632, 24.105], [8.066, 2.336, 24.481], [2.568, 9.03, 15.894], [9.817, 3.63, 24.107], [9.82, 10.35, 22.713], [2.142, 9.06, 14.001], [6.25, 7.658, 20.398], [8.139, 5.092, 19.309], [4.57, 2.334, 24.485], [4.771, 8.819, 19.778], [8.324, 10.498, 18.949], [1.069, 0.964, 23.007], [9.764, 2.572, 20.418], [1.066, 7.144, 20.441], [1.068, 7.575, 24.467], [9.665, 7.847, 20.274], [1.069, 4.774, 24.525], [2.579, 2.511, 15.899], [10.163, 9.455, 19.166], [4.454, 6.433, 20.821], [6.319, 5.097, 22.704], [8.071, 7.581, 24.463], [6.314, 2.376, 22.524], [2.82, 5.094, 22.711], [2.9, 7.873, 19.845], [8.069, 6.214, 22.99], [4.943, 3.476, 20.231], [4.57, 4.778, 24.525], [3.316, 0.543, 16.088], [2.818, 8.872, 24.099], [1.079, 1.597, 20.844], [1.009, 0.364, 18.107], [1.064, 2.331, 24.482], [10.029, 4.289, 19.413], [3.125, 6.535, 18.408], [7.259, 9.061, 17.654], [6.32, 7.627, 22.511], [0.664, 9.873, 16.305], [2.563, 4.14, 19.605], [2.371, 9.215, 18.431], [8.387, 1.19, 13.325], [8.112, 6.423, 20.914], [4.572, 7.58, 24.463], [6.323, 6.218, 18.986], [6.299, 2.06, 20.45], [2.818, 10.348, 22.716], [9.196, 6.785, 18.603], [4.555, 1.073, 20.917], [4.569, 6.213, 22.99], [2.952, 2.344, 20.335], [1.822, 7.119, 15.89], [7.844, 6.951, 16.675], [6.405, 3.152, 15.436], [8.651, 0.485, 16.765], [6.298, 10.376, 15.572], [7.679, 4.527, 17.399], [4.958, 4.325, 17.426], [6.514, 0.019, 13.398], [3.791, 5.962, 15.967], [10.192, 1.085, 15.084], [4.788, 10.24, 17.775], [4.312, 8.228, 16.367], [9.7, 6.318, 15.865], [7.791, 3.506, 20.422], [2.535, 0.476, 12.791], [1.588, 2.04, 14.303], [4.463, 6.216, 12.466], [0.834, 1.956, 16.801], [0.768, 5.639, 17.63], [10.47, 7.845, 14.406]]}, "structure_after_r2SCAN": {"cell_angstrom": [10.5, 10.5, 30.0], "elements": "O O Si O Si O Si O O O O Si O Si O O Si O O O O O O Si O O O O Si O O O Si Si Si O O Si O O Si O Si O O Si Si O O Si O Si Si O Si Si O O O O O O O O O O O Si O O Si Si Hf O O Hf O Hf Hf O O O O O O Hf O Hf O O O O O Hf Hf O Hf Hf O O Hf Hf O O Hf Hf Hf O O Hf O Hf O O O O O O Hf Hf O O O Hf O Hf O O O O O O O O O O O O Hf O O O Hf Hf O Gd O O O O O Gd Gd Gd La O O O La O O O La La", "tags": "11100011000100101010111111001111011110100100110001010000101110011011010122222211221222221121222212211121121121211122221212121121112111112112112111111111111111111111", "positions_angstrom": [[8.008, 3.478, 10.578], [3.438, 5.42, 10.206], [0.443, 6.237, 11.165], [10.055, 2.446, 9.262], [4.059, 4.326, 6.312], [10.076, 6.903, 8.104], [3.248, 6.485, 11.417], [9.856, 1.881, 18.733], [9.13, 8.247, 6.225], [6.52, 6.773, 8.067], [8.006, 0.011, 6.157], [4.468, 9.166, 10.927], [5.602, 4.932, 6.246], [1.937, 6.441, 6.004], [1.016, 7.257, 10.044], [5.473, 0.71, 6.894], [6.023, 5.686, 12.203], [7.048, 4.171, 8.299], [7.165, 6.766, 12.57], [9.766, 10.467, 8.01], [8.989, 0.524, 10.579], [5.565, 8.284, 10.131], [4.082, 0.117, 10.247], [2.87, 1.185, 9.748], [5.21, 3.373, 9.756], [9.761, 6.991, 12.014], [3.003, 5.303, 5.466], [2.064, 6.485, 7.629], [9.466, 0.995, 12.094], [6.125, 4.282, 12.961], [2.845, 2.839, 10.034], [4.88, 9.573, 12.416], [3.913, 1.186, 6.738], [8.24, 7.69, 11.74], [6.679, 4.06, 9.855], [8.205, 9.288, 15.173], [1.783, 6.132, 12.122], [9.46, 9.825, 6.52], [6.31, 5.447, 10.618], [7.665, 1.368, 8.352], [1.809, 9.397, 6.261], [8.05, 7.677, 10.114], [6.841, 5.403, 7.243], [6.835, 9.361, 8.27], [8.275, 9.09, 12.468], [9.654, 3.37, 10.561], [6.793, 7.977, 9.126], [0.389, 10.054, 5.736], [3.007, 0.001, 6.029], [7.587, 10.345, 16.24], [3.948, 2.685, 6.02], [3.742, 4.04, 9.39], [1.074, 7.456, 8.464], [0.328, 6.162, 5.699], [9.141, 1.09, 9.026], [9.542, 6.713, 6.577], [6.176, 6.142, 15.467], [3.537, 4.511, 7.793], [4.033, 3.95, 14.609], [5.18, 1.824, 13.448], [10.379, 4.83, 10.604], [3.166, 1.264, 8.184], [1.465, 8.93, 7.824], [10.087, 2.528, 11.864], [3.254, 8.056, 11.004], [2.218, 7.992, 5.499], [0.084, 0.207, 13.002], [5.421, 3.285, 14.059], [8.254, 5.712, 6.464], [1.658, 0.655, 10.618], [6.946, 0.243, 7.4], [6.339, 4.756, 16.327], [9.835, 9.451, 23.917], [2.831, 2.954, 22.348], [8.08, 5.358, 24.343], [8.084, 1.543, 22.828], [9.83, 2.956, 22.345], [4.582, 1.543, 22.831], [4.337, 5.586, 19.019], [2.756, 1.805, 18.517], [2.832, 8.201, 22.332], [1.083, 10.595, 24.349], [8.195, 1.611, 20.707], [8.086, 10.6, 24.349], [9.834, 5.674, 22.529], [6.334, 9.452, 23.921], [6.332, 10.928, 22.539], [1.085, 6.789, 22.811], [2.274, 4.798, 16.324], [6.567, 1.525, 18.642], [4.58, 10.599, 24.354], [7.876, 9.44, 20.171], [9.838, 8.202, 22.329], [2.834, 4.207, 23.93], [6.333, 4.21, 23.925], [8.081, 2.914, 24.3], [2.556, 9.341, 15.884], [9.832, 4.208, 23.927], [9.835, 10.928, 22.533], [2.208, 9.36, 13.96], [6.284, 8.179, 20.211], [8.159, 5.599, 19.134], [4.584, 2.912, 24.305], [4.772, 9.312, 19.654], [8.35, 10.997, 18.878], [1.083, 1.542, 22.827], [9.777, 3.087, 20.249], [1.08, 7.633, 20.367], [1.083, 8.153, 24.287], [9.687, 8.329, 20.11], [1.084, 5.352, 24.345], [2.547, 2.878, 15.726], [10.195, 9.936, 19.048], [4.492, 6.938, 20.647], [6.333, 5.675, 22.523], [8.086, 8.159, 24.282], [6.328, 2.954, 22.344], [2.835, 5.672, 22.531], [2.916, 8.345, 19.754], [8.084, 6.792, 22.809], [4.956, 4.003, 20.005], [4.585, 5.356, 24.345], [3.217, 0.922, 16.003], [2.833, 9.45, 23.919], [1.098, 2.168, 20.711], [1.01, 0.802, 17.951], [1.079, 2.909, 24.302], [10.033, 4.777, 19.23], [3.085, 7.036, 18.315], [7.275, 9.51, 17.628], [6.335, 8.205, 22.33], [0.63, 10.265, 16.181], [2.592, 4.642, 19.37], [2.376, 9.657, 18.287], [8.33, 1.288, 13.234], [8.118, 6.926, 20.74], [4.587, 8.158, 24.282], [6.35, 6.741, 18.792], [6.307, 2.612, 20.282], [2.833, 10.926, 22.536], [9.235, 7.26, 18.443], [4.567, 1.633, 20.756], [4.584, 6.791, 22.81], [2.963, 2.881, 20.161], [1.821, 7.473, 15.768], [7.769, 7.408, 16.49], [6.421, 3.423, 15.398], [8.649, 0.948, 16.723], [6.212, 10.895, 15.649], [7.666, 4.974, 17.257], [4.95, 4.824, 17.223], [6.567, -0.022, 13.46], [3.794, 6.293, 15.594], [10.15, 1.485, 14.979], [4.757, 10.751, 17.697], [4.338, 8.596, 16.208], [9.656, 6.867, 15.701], [7.809, 4.028, 20.246], [2.59, 0.72, 12.766], [1.579, 2.366, 14.139], [4.492, 6.259, 12.476], [0.815, 2.381, 16.66], [0.804, 6.06, 17.448], [10.424, 8.371, 14.197]]}, "run_times": ["melt and quench of 2 cells with the learned potential PET-MAD, 64 runs (164 atoms): 2,233 to 5,214 s each on 4 vCPUs (AMD EPYC, Intel Xeon).", "r²SCAN relaxation in VASP, 128 runs (164 atoms): 1,324 to 6,794 s each on 16 vCPUs (AMD EPYC, Intel Xeon).", "HSE06 single point in VASP, 4 runs (164 atoms): 1,535 to 2,508 s each on 16 vCPUs (AMD EPYC)."]}